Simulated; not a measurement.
{"formula": "Sc6Ru2Bi", "space_group": "Immm", "property": "electric field gradients and quadrupole couplings", "method": {"name": "r²SCAN", "program": "dft", "known_error": "In our tests on 74 crystals, 83 quadrupole couplings of various elements lay typically 10% from the measured ones, and within 25% four times in five, though small ones can be far off."}, "notes": ["The gradients are for atoms at rest. Vzz is the tensor's principal value of largest size. A coupling is the size of eQVzz/h, for the isotope's tabulated quadrupole moment Q (Stone, IAEA, INDC(NDS)-0833, 2021, and for Bi arXiv:2503.19488). A site's number counts its element's sites in the structure's order. The gradients are calculated with harder PAW data than usual, which can change the gradients at elements other than Bi by about a tenth.", "Spin–orbit coupling is left out, which can move the gradients at and beside Bi. In our tests it moved some heavy elements' by next to nothing, and Bi's in Bi₂Se₃ by over half."], "values": {"sites": {"Sc1": {"Vzz_1e21_V_per_m2": 1.47, "asymmetry": 0.44, "isotope": "45Sc", "quadrupole_coupling_size_MHz": 7.8, "highest_NQR_line_MHz": 1.64}, "Sc2": {"Vzz_1e21_V_per_m2": 0.59, "asymmetry": 0.2, "isotope": "45Sc", "quadrupole_coupling_size_MHz": 3.15, "highest_NQR_line_MHz": 0.671}, "Sc3": {"Vzz_1e21_V_per_m2": -5.71, "asymmetry": 0.42, "isotope": "45Sc", "quadrupole_coupling_size_MHz": 30.4, "highest_NQR_line_MHz": 6.39}, "Ru1": {"Vzz_1e21_V_per_m2": 17.2, "asymmetry": 0.46, "isotope": "101Ru", "quadrupole_coupling_size_MHz": 192, "highest_NQR_line_MHz": 55.4}, "Ru2": {"Vzz_1e21_V_per_m2": -8.1, "asymmetry": 0.34, "isotope": "101Ru", "quadrupole_coupling_size_MHz": 90.1, "highest_NQR_line_MHz": 26.4}, "Bi1": {"Vzz_1e21_V_per_m2": 9.52, "asymmetry": 0.75, "Vzz_axis": "along b", "isotope": "209Bi", "quadrupole_coupling_size_MHz": 97.2, "highest_NQR_line_MHz": 15.4}, "Bi2": {"Vzz_1e21_V_per_m2": -16.5, "asymmetry": 0.57, "Vzz_axis": "along a", "isotope": "209Bi", "quadrupole_coupling_size_MHz": 168, "highest_NQR_line_MHz": 27.3}}}, "structure": {"cell": {"a": 8.896, "b": 9.05, "c": 9.757}, "sites": [["Sc", "8l", 0, 0.2826, 0.2379], ["Sc", "8m", 0.188, 0, 0.1704], ["Sc", "8n", 0.2887, 0.3155, 0], ["Ru", "4g", 0, 0.1664, 0], ["Ru", "4i", 0, 0, 0.3677], ["Bi", "2b", 0, 0.5, 0.5], ["Bi", "2d", 0.5, 0, 0.5]], "relaxed_in": "r²SCAN", "starting_structure": "a calculated one from the Alexandria database"}, "ground_state": {"method": "r²SCAN", "program": "dft", "energy_above_hull_meV_per_atom": 79, "magnetic_order": "none"}, "notes_on_the_results": {"notes": ["By Löwdin's projections, Bi1's p orbital along the axis of Vzz holds 1.34 electrons, and the two across it 1.38 each on average; Bi2's p orbital along the axis of Vzz holds 1.35 electrons, and the two across it 1.30 each on average. These counts move charge from anions to cations, so they compare only between sites with like neighbours, and to about 0.03 electron. In our tests an imbalance of under 0.2 electron followed the gradient poorly.", "At Sc1, Sc2, Sc3, Ru1 and Ru2, a coarser mesh of k-points may change the gradient by up to a quarter, or by 0.04 × 10²¹ V/m² where it is small."]}, "run_times": {"this_property": ["r²SCAN single point with electric field gradients, 2 runs (18 atoms, 800 eV cutoff): 25 s (6×6×6 k-mesh) and 83 s (500 k-points) on 16 vCPUs.", "r²SCAN single point (18 atoms, 6×6×6 k-mesh): 33 s on 16 vCPUs (Intel Xeon).", "Together these used 38 vCPU-minutes."]}}